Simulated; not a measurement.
{"formula": "LiTeO2Cl", "space_group": "P2_1/m", "property": "Bader charges", "method": {"name": "r²SCAN+rVV10, with Bader's analysis of the density", "program": "our DFT code", "known_error": "In our tests on over 100 crystals, our DFT code's and VASP's mean charges of an element differed by 0.01 e in the median, and by about 0.3 e at most, in perchlorates, where our DFT code's match a calculation with all the electrons."}, "notes": ["A Bader charge is not an oxidation state: in a salt it's usually smaller, and in an alloy it also counts how the atoms share the space.", "Our own script averages the atoms' charges, and gives any maximum of the density on a bond between two like atoms of a non-metal or metalloid to those atoms.", "The values leave out spin–orbit coupling.", "The remaining notes are on the crystal's structure and ground state.", "The gap in r²SCAN+rVV10 is typically 20 to 30% too narrow, by our tests."], "values": {"mean_charges_e": {"Li": 0.91, "Te": 2.34, "Cl": -0.7, "O": -1.27}, "mean_basin_volumes_Å3": {"Li": 3.4, "Te": 17.6, "Cl": 33.7, "O": 15.1}}, "structure": {"cell": {"a": 6.677, "b": 4.04, "c": 6.852, "beta": 113.24}, "sites": [["Li", "2e", 0.0629, 0.25, 0.3911], ["Te", "2e", 0.5674, 0.25, 0.3335], ["Cl", "2e", 0.7681, 0.25, 0.0515], ["O", "2e", 0.4281, 0.25, 0.5597], ["O", "2e", 0.8517, 0.25, 0.5278]], "relaxed_in": "r²SCAN+rVV10", "starting_structure": "a calculated one from the Alexandria database"}, "ground_state": {"method": "r²SCAN+rVV10", "program": "our DFT code", "energy_above_hull_meV_per_atom": 82, "magnetic_order": "none"}, "run_times": {"this_property": ["Our DFT code, r²SCAN+rVV10 single point with Bader charges (10 atoms, 224 k-points): 34 s on 4 vCPUs (Intel Xeon)."]}}